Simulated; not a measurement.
{"formula": "Ga2Ti7O6", "space_group": "C2/m", "property": "phonon-limited electrical resistivity", "method": {"name": "Harmonic phonons and their coupling to the electrons by linear response in r²SCAN, without spin–orbit coupling, and then the Boltzmann equation, whose result our own script scales to the converged plasma energy", "program": "dft", "known_error": "In our tests it gave 0.35 to 1.6 times the measured resistivities of 37 compounds, and typically 0.85 times."}, "notes": ["The mesh of phonons stands for a supercell 11 Å wide. The electrons' smearing of 0.4 eV, with which the phonons were calculated, can hide a weak charge-density wave. For the sums over the Fermi surface, the phonons and their coupling were interpolated onto a much denser mesh.", "The resistivity that is given without an axis is the inverse of the conductivity's mean over directions, the mean free path is a mean too, and the plasma energy a root mean square.", "In our tests on 20 superconductors, λ in r²SCAN was typically 1.5 times the value inferred from experiment."], "values": {"resistivity_300K_microohm_cm": 110, "principal_resistivity_300K_microohm_cm": [66, 98, 370], "directions_of_principal_resistivity": ["along b", "at 45° to c", "at 29° to a"], "resistivity_rise_300K_percent_per_K": 0.41, "resistivity_77K_microohm_cm": 11, "resistivity_of_8nm_wire_along_best_of_three_axes_300K_microohm_cm": 78, "current_weighted_mean_free_path_300K_nm": 3.2, "drude_lifetime_300K_fs": 12, "electronic_thermal_conductivity_by_wiedemann_franz_300K_W_per_m_K": 6.8, "plasma_energy_eV": 1.9, "principal_plasma_energy_eV": [0.98, 2.0, 2.5], "directions_of_principal_plasma_energy": ["at 30° to a", "at 46° to c", "along b"], "root_mean_square_fermi_speed_1e6_m_per_s": 0.23, "states_of_both_spins_at_fermi_level_per_eV_per_atom": 0.32, "electron_phonon_coupling_lambda": 0.38, "transport_electron_phonon_coupling": 0.4, "phonon_energy_below_which_half_of_the_transport_coupling_lies_meV": 28, "phonon_energy_below_which_half_of_the_resistivity_at_77K_lies_meV": 16}, "structure": {"cell": {"a": 17.243, "b": 2.964, "c": 7.213, "beta": 105.86}, "sites": [["Ga", "4i", 0.0619, 0, 0.6874], ["Ti", "2a", 0, 0, 0], ["Ti", "4i", 0.2101, 0, 0.6541], ["Ti", "4i", 0.3385, 0, 0.0394], ["Ti", "4i", 0.4259, 0, 0.6194], ["O", "4i", 0.2343, 0, 0.1475], ["O", "4i", 0.3108, 0, 0.5414], ["O", "4i", 0.4193, 0, 0.8831]], "relaxed_in": "r²SCAN", "starting_structure": "a calculated one from the Open Quantum Materials Database"}, "ground_state": {"method": "r²SCAN", "program": "dft", "energy_above_hull_meV_per_atom": 0, "magnetic_order": "none"}, "notes_on_the_results": {"notes": ["In μΩ cm, the resistivity is 1207 times the transport coupling, λ_tr, over the square of the plasma energy in eV, times 0.88 for how fully 300 K excites the phonons, and times 0.95 for the rest: the current favours the states that scatter least, and the bands change within kT of the Fermi level. The rise with temperature and the value at 77 K are by Ziman's formula, which at 77 K lay 10 to 80% above the full Boltzmann equation in our tests.", "The wire is a square one along b, the best of three directions at right angles, whose walls scatter every electron diffusely. Wires in other directions may differ: in our two tests on cubic metals, they gave up to 7% more in NiAl, and about twice as much in ReO₃.", "The mean free path isn't scaled to the converged plasma energy, and its convergence with the mesh for the Fermi surface wasn't checked. With an eighth of the points on the mesh for the Fermi surface, the resistivity comes out within 1%, and the wire's differs by under 1%. The density of states on the mesh for the Fermi surface is 3% above the converged one, so λ is probably about as much too high. The figure that is given for the states at the Fermi level is the converged one, and not the mesh's. The phonons' own mesh wasn't refined. At q = (0.5, 0.5, 0), q = (0.5, 0.5, −0.5), q = (1, 0, 0) and q = (1, 0, −0.5) in the reciprocal axes of the cell that is given, where a distortion would double the primitive cell, the phonons are merely interpolated, so an instability there could be missed."]}, "run_times": {"this_property": ["r²SCAN single point, 2 runs (15 atoms): 30 s (60 k-points) and 65 s (560 k-points) on 4 vCPUs.", "r²SCAN relaxation (15 atoms, 225 k-points, 3 steps): 20 s on 4 vCPUs (AMD EPYC 9R45).", "r²SCAN DFPT electron–phonon coupling with its ground state, Boltzmann resistivity and Eliashberg equations (15 atoms, 270 k-points, 10-point q-mesh, 5,120-point fine k- and q-mesh): 93 min on 60 vCPUs (Intel Xeon).", "Together these used 93 vCPU-hours."]}}